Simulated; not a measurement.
{"formula": "In4Se5S", "space_group": "C2/m", "property": "plasma frequency and Fermi velocity", "method": {"name": "r²SCAN+rVV10", "program": "The DFT code and BoltzTraP2 26.3.1", "known_error": "In our tests on 28 metals, its plasma frequencies missed the measured ones by 13% in the median and were mostly too high, most of all in the magnets Fe and FeSn, at 1.7 and 2.6 times the measured."}, "caution": "Some of these results are doubtful; see the notes after them.", "values": {"plasma_frequency_eV": null, "rms_fermi_velocity_1e5_m_per_s": null, "resistivity_times_mean_free_path_1e-16_ohm_m2": null}, "structure": {"cell": {"a": 16.922, "b": 3.912, "c": 7.914, "beta": 106.48}, "sites": [["In", "4i", 0.1716, 0, 0.6199], ["In", "4i", 0.4952, 0, 0.2397], ["Se", "2a", 0, 0, 0], ["Se", "4i", 0.3334, 0, 0.1505], ["Se", "4i", 0.3399, 0, 0.6305], ["S", "2c", 0, 0, 0.5]], "relaxed_in": "r²SCAN+rVV10", "starting_structure": "a calculated one from the Alexandria database"}, "ground_state": {"method": "r²SCAN+rVV10", "program": "dft", "energy_above_hull_meV_per_atom": 65, "magnetic_order": "none"}, "notes_on_the_results": {"notes": ["BoltzTraP2 interpolated the bands from 614 irreducible k-points. The sums over the Fermi surface are at 300 K, without spin–orbit coupling. The plasma frequency is Drude's, unscreened. All electrons are taken to have one mean free path λ, which isn't calculated. Correlations that make electrons heavier are left out. The figures below failed a check, so they are only a guide, and aren't given as values.", "The plasma frequency is 0.32 eV at 16° from the normal to the bc plane, 0.24 along b and 0.23 at 16° from c, with a root mean square of 0.27. The root-mean-square velocity is 3.15 × 10⁵ m/s.", "The resistivity times λ is 2500 × 10⁻¹⁶ Ω m² at 9° from the normal to the bc plane, 3100 along b and 3200 at 9° from c, with a harmonic mean of 2900. A product of over 999 isn't given as a value, since it is only rough, and the k-mesh's noise can make it far too low.", "With under 0.02 states per eV and atom at the Fermi level the sums are unsure, since the k-meshes may miss or misjudge such small pockets of carriers.", "The remaining notes are on the crystal's structure and ground state.", "The ground state's bands, in r²SCAN+rVV10, touch or overlap only slightly, and that functional can close a real gap."]}, "run_times": {"this_property": ["r²SCAN+rVV10 single point with band energies, 5 runs (10 atoms, 200 k-points): from 12 s (bands at 86 k-points) to 24 s (bands at 614 k-points) on 16 vCPUs (AMD EPYC), summing to 81 s.", "BoltzTraP2, band interpolation and Boltzmann transport, 3 runs (10 atoms, 4 bands): from 2 s (86 irreducible k-points) to 3 s (614 irreducible k-points) on 4 vCPUs (Intel Xeon), summing to 7 s.", "Together these used 22 vCPU-minutes."]}}